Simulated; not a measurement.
{"property": "core-level binding energies and their shifts (XPS)", "surface": "bare RuAl(110)", "species": "TaCl5 (tantalum pentachloride), after a reaction on the surface. It is split into Cl4Ta (bonded to the surface's Al and Ru) and Cl (bonded to the surface's Al and Ru). Within the adsorbate 1 Ta–Cl bond opened.", "structure_from": "r²SCAN+rVV10 in our DFT code relaxed it, after a search with a learned potential. That search was for the whole adsorbate and met this product on the way, so other products may lie lower, and the barrier to it wasn't calculated. In that functional it lies at -4.18 eV from the clean slab and the free adsorbate.", "series": ["Core levels of the products of the adsorption of compounds of Ta on bare RuAl(110), changing the ligands", "Core levels of the products of the adsorption of the compounds MCl5 on bare RuAl(110), changing the central atom M", "Core levels of the products of the adsorption of TaCl5 on bare silicides and aluminides, changing the compound"], "slab": "The slab was cut from the bulk crystal, with 4 atomic layers. The lowest 2 are held at the bulk's places. Here its cell has 32 Ru, 32 Al, Ta and 5 Cl in all, on 1.00 nm², which makes 1.00 of the added species per nm².", "definition": "A binding energy is the energy that takes one electron out of that atom's core shell, with the other electrons relaxed and the nuclei held, as in the main line of an X-ray photoelectron spectrum (XPS). It counts from the Fermi level. For a shift from a gas, the clean face's work function is added. A shift is this line less the other, so that a positive one is a higher binding energy. Its initial-state part is the change in the depth of the shell's Kohn–Sham level without a hole, and its final-state part is the rest, which is negative where the hole is better screened. Satellites, multiplets and vibrations are left out.", "method": "Plane-wave PAW DFT in VASP 6.6.1, in r²SCAN, RPBE and PBEsol, all on that one structure, with a cutoff of 450 eV, real-space projectors, Gaussian smearing of 0.15 eV, a Γ-centred 3×3 mesh, and the Coulomb kernel cut off across the vacuum. The PAW files are Ru, Al_GW, Ta_pv and Cl_GW. Each energy is the difference of two self-consistent total energies, with and without the hole (ΔSCF). The hole is spherical and has no spin, and the rest of the core is frozen. The runs have no spin. The electron goes to the Fermi level. Our own classical correction, for a charge and its mirror image with the calculated dipole, takes out the repulsion of the hole's periodic images. Charges are Bader's, from critic2, and count the hole's own. They're only a rough guide to a shift, since a hole makes its atom's basin swell, and the border between two atoms of one element moves easily. So a species' gain of Bader electrons overstates what the hole draws from the slab, most of all where its atom is bonded to the surface. A bond here is a distance within about 0.4 Å of the sum of two covalent radii.", "scale": "The calculation gives only differences, so each functional is made to match one measured line of each element, which no shift depends on: Ta 4f7/2 at 21.6 eV from the Fermi level in tantalum (as given by the X-Ray Data Booklet); Cl 2p3/2 at 207.39 eV in HCl gas (as given by Beach, 1985); Ru 3d5/2 at 280 eV from the Fermi level in ruthenium (as given by the X-Ray Data Booklet); Al 2p3/2 at 72.7 eV from the Fermi level in aluminium (as given by Preobrajenski et al., 2021).", "known_errors": "Our lab check was on faces of metals, clean and with atoms or small molecules. r²SCAN missed 19 measured shifts of the substrate's own top atoms by 0.07 eV on average, or 20% of their mean size (RPBE by 0.06 eV and PBEsol by 0.06 eV), and by 0.1 at most, and had the right sign in 15 of the 15 of 0.2 eV or more. It missed 34 binding energies by 0.20 eV on average, or 0.05% (RPBE by 0.26 eV and PBEsol by 0.27 eV), and by 0.7 at most. In a change of those from one species or surface to another it missed by 0.29 eV, or 23% of the changes' mean size. That met our own marks. It had no case like this one, with such a species on this sort of substrate, so these values' errors may be larger. A transition metal's own line in a compound is less sure: r²SCAN missed 6 measured shifts of Ti, Cr, Fe and Co between gases by 0.45 eV on average, or 18% (HSE06 by 0.30 eV). The scale of Ta, Ru and Al is set in a metallic crystal, and carries over to other materials less well. On such scales r²SCAN's binding energies of gases were off from measurements by -0.1 to +0.1 eV for Sn, -1.2 to -0.3 eV for Ti, -1.1 to -0.3 eV for Cr, +0.3 to +0.4 eV for Fe and +0.2 to +0.9 eV for Co (at most 0.3%), and no other element was tested. A distance between such a line and another element's has that error too, and shifts between like compounds should be surer. On the molecules by which we chose the PAW files, r²SCAN's shifts differed on average from those of all-electron PySCF, whose whole core relaxes, by 0.19 eV for Ta (6%; 3 molecules; 0.07 eV in the final-state part alone), 0.09 eV for Cl (3%; 7 molecules; 0.03 eV in the final-state part alone), 0.34 eV for Ru (5%; 3 molecules; 0.07 eV in the final-state part alone) and 0.15 eV for Al (6%; 6 molecules; 0.09 eV in the final-state part alone). In tests on Al, Cu or Ru, a line moved by 0.02 eV on average and 0.07 at most with the holes twice as far apart, at the same coverage (6 holes, in PBEsol); by 0.01 eV on average and 0.02 at most with a finer k-mesh (6 holes, in PBEsol); by 0.04 eV on average and 0.14 at most with a cutoff of 600 eV and exact projectors (6 holes, in r²SCAN). At the top of a tall species the holes' distance moved one by 0.11 eV. No thicker slab of a metal was tested. No shift of a surface species from a free molecule was checked against measurements, and such a one also has the error of the face's vacuum level. The lines are for this coverage, and include the field of the species in the other cells. In three PBEsol tests outside metals, a quarter of the coverage moved a line by 0.14 to 0.37 eV, or 14 to 27% of the species' change to the vacuum level. A line also depends on its structure: bonds 0.02 Å shorter moved one molecule's Hf 4f by 0.22 eV.", "substrate": {"about": "Its own lines are of a hole in a supercell of 128 atoms of the bulk crystal, at the slab's calculated lattice. The scales' crystals have lattices of their own, so even a pure metal's line can differ a little from the one that sets its scale.", "binding_energy_eV": {"Ru 3d5/2": {"r²SCAN": 278.67, "RPBE": 278.71, "PBEsol": 278.68}, "Al 2p3/2": {"r²SCAN": 71.62, "RPBE": 71.71, "PBEsol": 71.67}}, "clean_face's_work_function_eV": {"r²SCAN": 4.75, "RPBE": 4.58, "PBEsol": 4.8}, "work_function_with_the_species_in_r²SCAN_eV": 5.09}, "lines": [{"line": "Ta 4f7/2", "atom": "Ta1", "which_is": "Ta in Cl4Ta, bonded to 4 Cl, and to 2 Ru and 2 Al of the surface", "atoms_like_it_with_itself": 1, "bond_lengths_ang": {"Cl": [2.31, 2.31, 2.41, 2.65], "surface Ru": [2.49, 2.62], "surface Al": [3.09, 3.11]}, "height_over_the_clean_face's_outermost_heavy_atom_ang": 2.3, "binding_energy_eV": {"r²SCAN": 24.26, "RPBE": 24.06, "PBEsol": 24.0}, "shifts": [{"from": "free TaCl5's Ta bonded to 5 Cl", "eV": {"r²SCAN": -4.84, "RPBE": -4.66, "PBEsol": -4.46}, "initial-state_part_in_r²SCAN_eV": -1.89, "final-state_part_in_r²SCAN_eV": -2.95}], "in_r²SCAN": {"bader_charge_without_and_with_the_hole_e": [1.88, 1.36], "species'_gain_of_bader_electrons_with_the_hole": 1.28, "correction_for_the_hole's_images_already_included_eV": 0.0}}, {"line": "Cl 2p3/2", "atom": "Cl2", "which_is": "Cl, bonded to Al and 2 Ru of the surface", "atoms_like_it_with_itself": 1, "bond_lengths_ang": {"surface Al": [2.42], "surface Ru": [2.46, 2.48]}, "height_over_the_clean_face's_outermost_heavy_atom_ang": 1.9, "binding_energy_eV": {"r²SCAN": 198.89, "RPBE": 198.93, "PBEsol": 198.99}, "shifts": [{"from": "free TaCl5's Cl bonded to Ta (the mean of 5 such atoms, at 205.97 eV in r²SCAN, which lie from 205.54 to 206.26)", "eV": {"r²SCAN": -2.33, "RPBE": -2.35, "PBEsol": -2.17}, "initial-state_part_in_r²SCAN_eV": 0.32, "final-state_part_in_r²SCAN_eV": -2.65}], "in_r²SCAN": {"bader_charge_without_and_with_the_hole_e": [-0.62, -0.11], "species'_gain_of_bader_electrons_with_the_hole": 0.57, "correction_for_the_hole's_images_already_included_eV": 0.0}}, {"line": "Cl 2p3/2", "atom": "Cl3", "which_is": "Cl in Cl4Ta, bonded to Ta, and to 2 Ru of the surface", "atoms_like_it_with_itself": 1, "bond_lengths_ang": {"Ta": [2.65], "surface Ru": [2.5, 2.65]}, "height_over_the_clean_face's_outermost_heavy_atom_ang": 2.3, "binding_energy_eV": {"r²SCAN": 198.71, "RPBE": 198.77, "PBEsol": 198.83}, "shifts": [{"from": "free TaCl5's Cl bonded to Ta (the mean of 5 such atoms, at 205.97 eV in r²SCAN, which lie from 205.54 to 206.26)", "eV": {"r²SCAN": -2.51, "RPBE": -2.51, "PBEsol": -2.33}, "initial-state_part_in_r²SCAN_eV": 0.07, "final-state_part_in_r²SCAN_eV": -2.58}], "in_r²SCAN": {"bader_charge_without_and_with_the_hole_e": [-0.56, -0.05], "species'_gain_of_bader_electrons_with_the_hole": 0.64, "correction_for_the_hole's_images_already_included_eV": -0.01}}, {"line": "Cl 2p3/2", "atom": "Cl4", "which_is": "Cl in Cl4Ta, bonded to Ta, and to Ru of the surface", "atoms_like_it_with_itself": 1, "bond_lengths_ang": {"Ta": [2.41], "surface Ru": [2.43]}, "height_over_the_clean_face's_outermost_heavy_atom_ang": 2.6, "binding_energy_eV": {"r²SCAN": 198.79, "RPBE": 198.85, "PBEsol": 198.89}, "shifts": [{"from": "free TaCl5's Cl bonded to Ta (the mean of 5 such atoms, at 205.97 eV in r²SCAN, which lie from 205.54 to 206.26)", "eV": {"r²SCAN": -2.43, "RPBE": -2.43, "PBEsol": -2.27}, "initial-state_part_in_r²SCAN_eV": 0.0, "final-state_part_in_r²SCAN_eV": -2.43}], "in_r²SCAN": {"bader_charge_without_and_with_the_hole_e": [-0.52, -0.02], "species'_gain_of_bader_electrons_with_the_hole": 0.69, "correction_for_the_hole's_images_already_included_eV": -0.01}}, {"line": "Cl 2p3/2", "atom": "Cl5", "which_is": "Cl in Cl4Ta, bonded to Ta", "atoms_like_it_with_itself": 2, "bond_lengths_ang": {"Ta": [2.31]}, "height_over_the_clean_face's_outermost_heavy_atom_ang": 3.4, "binding_energy_eV": {"r²SCAN": 198.6, "RPBE": 198.64, "PBEsol": 198.66}, "shifts": [{"from": "free TaCl5's Cl bonded to Ta (the mean of 5 such atoms, at 205.97 eV in r²SCAN, which lie from 205.54 to 206.26)", "eV": {"r²SCAN": -2.62, "RPBE": -2.63, "PBEsol": -2.51}, "initial-state_part_in_r²SCAN_eV": -0.61, "final-state_part_in_r²SCAN_eV": -2.01}], "in_r²SCAN": {"bader_charge_without_and_with_the_hole_e": [-0.57, 0.03], "species'_gain_of_bader_electrons_with_the_hole": 0.76, "correction_for_the_hole's_images_already_included_eV": -0.05}}, {"line": "Ru 3d5/2", "atom": "Ru6", "which_is": "surface Ru bonded to 6 Al and 4 Ru, and to Ta and Cl of the species", "atoms_like_it_with_itself": 2, "bond_lengths_ang": {"Al": [2.59, 2.59, 2.6, 2.65, 2.68, 2.69], "Ru": [2.81, 3.02, 3.06, 3.07], "species Ta": [2.49], "species Cl": [2.5]}, "height_over_the_clean_face's_outermost_heavy_atom_ang": 0.1, "binding_energy_eV": {"r²SCAN": 279.2, "RPBE": 279.21, "PBEsol": 279.18}, "shifts": [{"from": "the substrate's own line", "eV": {"r²SCAN": 0.54, "RPBE": 0.5, "PBEsol": 0.5}, "initial-state_part_in_r²SCAN_eV": 0.51, "final-state_part_in_r²SCAN_eV": 0.03}], "in_r²SCAN": {"bader_charge_without_and_with_the_hole_e": [-1.63, -1.49], "range_of_the_like_atoms'_initial-state_shifts_from_this_one_eV": [0.0, 0.06], "correction_for_the_hole's_images_already_included_eV": 0.0}}, {"line": "Al 2p3/2", "atom": "Al7", "which_is": "surface Al bonded to 6 Ru and 4 Al, and to Cl of the species", "atoms_like_it_with_itself": 1, "bond_lengths_ang": {"Ru": [2.51, 2.52, 2.55, 2.58, 2.64, 2.68], "Al": [2.89, 2.95, 2.98, 2.99], "species Cl": [2.42]}, "height_over_the_clean_face's_outermost_heavy_atom_ang": -0.1, "binding_energy_eV": {"r²SCAN": 72.38, "RPBE": 72.43, "PBEsol": 72.4}, "shifts": [{"from": "the substrate's own line", "eV": {"r²SCAN": 0.77, "RPBE": 0.73, "PBEsol": 0.73}, "initial-state_part_in_r²SCAN_eV": 0.9, "final-state_part_in_r²SCAN_eV": -0.13}], "in_r²SCAN": {"bader_charge_without_and_with_the_hole_e": [1.91, 0.6], "correction_for_the_hole's_images_already_included_eV": 0.0}}, {"line": "Ru 3d5/2", "atom": "Ru8", "which_is": "surface Ru bonded to 6 Al and 4 Ru, and to Cl of the species", "atoms_like_it_with_itself": 3, "bond_lengths_ang": {"Al": [2.57, 2.58, 2.62, 2.63, 2.63, 2.64], "Ru": [2.86, 3.01, 3.04, 3.04], "species Cl": [2.48]}, "height_over_the_clean_face's_outermost_heavy_atom_ang": 0.1, "binding_energy_eV": {"r²SCAN": 278.69, "RPBE": 278.72, "PBEsol": 278.71}, "shifts": [{"from": "the substrate's own line", "eV": {"r²SCAN": 0.02, "RPBE": 0.01, "PBEsol": 0.03}, "initial-state_part_in_r²SCAN_eV": 0.18, "final-state_part_in_r²SCAN_eV": -0.16}], "in_r²SCAN": {"bader_charge_without_and_with_the_hole_e": [-1.44, -1.32], "range_of_the_like_atoms'_initial-state_shifts_from_this_one_eV": [-0.19, 0.01], "correction_for_the_hole's_images_already_included_eV": 0.0}}, {"line": "Al 2p3/2", "atom": "Al9", "which_is": "surface Al bonded to 6 Ru and 4 Al, and to Ta of the species", "atoms_like_it_with_itself": 2, "bond_lengths_ang": {"Ru": [2.52, 2.55, 2.56, 2.57, 2.57, 2.59], "Al": [2.92, 2.95, 2.98, 2.98], "species Ta": [3.11]}, "height_over_the_clean_face's_outermost_heavy_atom_ang": 0.0, "binding_energy_eV": {"r²SCAN": 71.91, "RPBE": 71.99, "PBEsol": 71.98}, "shifts": [{"from": "the substrate's own line", "eV": {"r²SCAN": 0.29, "RPBE": 0.29, "PBEsol": 0.31}, "initial-state_part_in_r²SCAN_eV": 0.47, "final-state_part_in_r²SCAN_eV": -0.18}], "in_r²SCAN": {"bader_charge_without_and_with_the_hole_e": [1.82, 0.36], "correction_for_the_hole's_images_already_included_eV": 0.0}}], "agreement_of_the_functionals": {"shifts_whose_sign_they_agree_on": 8, "shifts_whose_sign_they_disagree_on": 0, "other_shifts_within_0.1_eV_of_zero_in_one_or_more": 1, "their_mean_span": "0.13 eV, or 7% of the shifts' mean size"}, "clean_face's_top_atoms'_binding_energies_in_r²SCAN_eV": ["Ru bonded to 6 Al and 4 Ru, 0.0 Å deep: 278.53", "Al bonded to 6 Ru and 4 Al, 0.0 Å deep: 71.71", "Al bonded to 8 Ru and 6 Al, 2.1 Å deep: 71.68", "Ru bonded to 8 Al and 6 Ru, 2.1 Å deep: 278.81"], "structure": {"about": "In Å, with z along the outward normal. The atoms with lines are numbered, and the rest of the species and the slab's nearest atoms follow.", "cell_ang": [[11.907, 0.0, 0.0], [-5.954, 8.42, 0.0], [0.0, 0.0, 20.0]], "atoms": ["Ta1 0.00 0.00 0.00", "Cl2 -3.17 -3.49 -0.37", "Cl3 2.65 -0.01 0.01", "Cl4 -2.39 0.00 0.33", "Cl5 0.19 2.01 1.11", "Ru6 1.32 0.00 -2.11", "Al7 -3.20 -2.04 -2.31", "Ru8 -4.72 -4.19 -2.18", "Al9 -0.19 2.10 -2.28", "Cl 0.17 -2.05 1.05", "Ru -1.69 0.04 -2.00", "Ru -1.68 -4.24 -2.18", "Ru -1.70 -2.09 -4.32", "Ru 1.26 2.11 -4.35", "Ru -4.68 -2.09 -4.35", "Ru -1.70 2.10 -4.34", "Ru -4.66 0.06 -2.28", "Ru -1.62 4.23 -2.27", "Al -3.20 -6.26 -2.36", "Al -0.21 -2.08 -2.27", "Al -3.20 -4.20 -4.31", "Al -6.16 -4.20 -4.37", "Al -6.19 -2.01 -2.26", "Ru 4.13 0.00 -2.18", "Al 2.75 -2.23 -2.31", "Al 2.78 0.00 -4.36", "Al -0.22 0.01 -4.31", "Al -3.18 0.01 -4.35", "Al -3.18 2.19 -2.27", "Ru 1.26 -2.09 -4.34"]}, "run_times": ["the ground state of a slab in VASP, in PBEsol and then RPBE and then r²SCAN (70 atoms): 934 s on 16 vCPUs (AMD EPYC).", "a core hole of a slab in VASP, in PBEsol and then RPBE and then r²SCAN, 9 runs (70 atoms): 922 to 1,511 s each on 16 vCPUs (AMD EPYC, Intel Xeon)."]}